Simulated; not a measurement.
{"property": "core-level binding energies and their shifts (XPS)", "surface": "amorphous Si₃N₄ with 4.3 NH₂ and 4.3 NH per nm²", "species": "SiF4 (silicon tetrafluoride), adsorbed whole. Its Si is bonded to 1 N of the surface. It accepts 1 hydrogen bond.", "series": ["Core levels after adsorption of the compounds SiX4 on amorphous Si₃N₄ with 4.3 NH₂ and 4.3 NH per nm², changing the ligands", "Core levels after adsorption of the compounds MF4 on amorphous Si₃N₄ with 4.3 NH₂ and 4.3 NH per nm², changing the central atom M"], "slab": "The slab was cut from a glass that learned NEP potentials quenched from the melt, and that r²SCAN+rVV10 relaxed to zero stress. Its lower part is held, and the cut bonds there are capped with H. The learned PET-MAD-S 1.6 annealed both the glass and the slab's top, and r²SCAN+rVV10 then chose among several forms. Here its cell has 32 Si, 46 N, 28 H and 4 F in all, on 1.16 nm², which makes 0.86 of the added species per nm². This is one patch of 1.2 nm² of one glass, whose sites differ from each other and from other patches'. Its top has tetrahedra that share an edge, which may be unusually reactive. The clean face is metastable, as a rearranged form of a slab of 105 atoms lies about 2.9 eV lower in r²SCAN+rVV10.", "definition": "A binding energy is the energy that takes one electron out of that atom's core shell, with the other electrons relaxed and the nuclei held, as in the main line of an X-ray photoelectron spectrum (XPS). It counts from the clean face's vacuum level, with the substrate's own lines held where they are on the clean face, as spectra are aligned in practice. A measured spectrum counts from the sample's Fermi level, and so lies several eV lower, so it's the distances between the lines here, the substrate's included, that compare with one. A shift is this line less the other, so that a positive one is a higher binding energy. Its initial-state part is the change in the depth of the shell's Kohn–Sham level without a hole, and its final-state part is the rest, which is negative where the hole is better screened. Satellites, multiplets and vibrations are left out.", "method": "Plane-wave PAW DFT in VASP 6.6.1, in r²SCAN, HSE06 and PBEsol, all on that one structure, with a cutoff of 450 eV, real-space projectors, Gaussian smearing of 0.05 eV, the Γ point, and the Coulomb kernel cut off across the vacuum. The PAW files are Si_GW, N_GW, H and F. Each energy is the difference of two self-consistent total energies, with and without the hole (ΔSCF). The hole is spherical and has no spin, and the rest of the core is frozen. The runs have no spin. The electron leaves the slab. Our own classical correction turns the thin slab, with a hole in every cell, into a thick solid with one hole. It treats the hole as a charge in a layered dielectric (after Komsa and Pasquarello, Phys. Rev. Lett. 110, 095505, 2013), whose permittivity is the slab's own answer to a field in r²SCAN. With a hole the bands' fillings are held, with few or no empty bands, so VASP's warnings of too few bands and of their order are expected. The energy is minimised until a step gains under 3 meV, or for at most 16 steps (twice, if those still gain over 30), in PBEsol from the ground state's orbitals, and then in each other functional from the last one's. That aims at the state which grows out of the ground state, though where the hole pulls an empty level down, electrons can drift into it. Charges are Bader's, from critic2, and count the hole's own. They're only a rough guide to a shift, since a hole makes its atom's basin swell, and the border between two atoms of one element moves easily. So a species' gain of Bader electrons overstates what the hole draws from the slab, most of all where its atom is bonded to the surface. A bond here is a distance within about 0.4 Å of the sum of two covalent radii.", "scale": "The calculation gives only differences, so each functional is made to match one measured line of each element, which no shift depends on: Si 2p3/2 at 107.1 eV in SiH4 gas (our estimate from the 107.3 eV that Ozaki et al., 2016 give for Si 2p, which we take for the doublet's centre); F 1s at 694.31 eV in HF gas (as given by Beach, 1985); N 1s at 405.52 eV in NH3 gas (as given by Jana and Herbert, 2023).", "known_errors": "Our lab check was on OH, water and small molecules on oxides, half of them on TiO₂. r²SCAN missed 14 measured shifts between two lines of one element in one sample by 0.30 eV on average, or 11% of their mean size (HSE06 by 0.31 eV and PBEsol by 0.29 eV), and by 1.1 at most, and had the right sign in 14 of the 14 of 0.2 eV or more. It missed 4 distances between lines of unlike elements by 0.34 eV on average, or 0.16% (HSE06 by 0.26 eV and PBEsol by 0.53 eV), and by 0.5 at most. That met our own marks. It had no case like this one, with such a species on this sort of substrate, so these values' errors may be larger. On the molecules by which we chose the PAW files, r²SCAN's shifts differed on average from those of all-electron PySCF, whose whole core relaxes, by 0.18 eV for Si (7%; 6 molecules; 0.11 eV in the final-state part alone), 0.03 eV for F (3%; 8 molecules; 0.01 eV in the final-state part alone) and 0.04 eV for N (1%; 8 molecules; 0.02 eV in the final-state part alone). In tests on a few insulators and semiconductors, a line moved by 0.03 eV on average and 0.16 at most with the holes twice as far apart, at the same coverage (21 holes, in PBEsol); by 0.03 eV on average and 0.10 at most with a thicker slab (9 holes, in PBEsol); by 0.01 eV on average and 0.08 at most with a finer k-mesh (15 holes, in PBEsol); by 0.03 eV on average and 0.13 at most with a cutoff of 600 eV and exact projectors (9 holes, in r²SCAN). Between our thin slabs of one compound, the distance of the substrate's own lines from each other varies by up to about 0.4 eV (0.7 in SrTiO₃). No shift of a surface species from a free molecule was checked against measurements, and such a one also has the error of the face's vacuum level. The lines are for this coverage, and include the field of the species in the other cells. In three PBEsol tests outside metals, a quarter of the coverage moved a line by 0.14 to 0.37 eV, or 14 to 27% of the species' change to the vacuum level. A line also depends on its structure: bonds 0.02 Å shorter moved one molecule's Hf 4f by 0.22 eV.", "substrate": {"about": "Its own lines are of a hole on one atom near the clean slab's middle, which is only 5 Å under its outermost atoms, moved by their initial-state shifts to the mean of that element's atoms there.", "binding_energy_eV": {"Si 2p3/2": {"r²SCAN": 105.23, "HSE06": 105.27, "PBEsol": 105.11}, "N 1s": {"r²SCAN": 401.02, "HSE06": 401.07, "PBEsol": 401.17}}, "standard_deviation_of_those_atoms'_levels_in_r²SCAN_eV": {"Si": 0.29, "N": 0.36}, "electronic_permittivity_in_the_slab's_middle_in_r²SCAN": 4.1, "change_of_the_vacuum_level_from_the_clean_face's_in_r²SCAN_eV": 0.97}, "lines": [{"line": "Si 2p3/2", "atom": "Si1", "which_is": "Si in SiF4, bonded to 4 F, and to N of the surface", "atoms_like_it_with_itself": 1, "bond_lengths_ang": {"F": [1.6, 1.61, 1.61, 1.62], "surface N": [2.02]}, "height_over_the_clean_face's_outermost_heavy_atom_ang": 0.3, "binding_energy_eV": {"r²SCAN": 108.21, "HSE06": 108.29, "PBEsol": 107.87}, "shifts": [{"from": "the substrate's own line", "eV": {"r²SCAN": 2.98, "HSE06": 3.02, "PBEsol": 2.76}, "initial-state_part_in_r²SCAN_eV": 1.65, "final-state_part_in_r²SCAN_eV": 1.33}, {"from": "free SiF4's Si bonded to 4 F", "eV": {"r²SCAN": -3.66, "HSE06": -3.69, "PBEsol": -3.73}, "initial-state_part_in_r²SCAN_eV": -1.81, "final-state_part_in_r²SCAN_eV": -1.85}], "in_r²SCAN": {"bader_charge_without_and_with_the_hole_e": [3.25, 3.46], "species'_gain_of_bader_electrons_with_the_hole": 0.31, "correction_for_the_hole's_images_already_included_eV": 2.59}}, {"line": "F 1s", "atom": "F2", "which_is": "F in SiF4, bonded to Si", "atoms_like_it_with_itself": 1, "bond_lengths_ang": {"Si": [1.62]}, "height_over_the_clean_face's_outermost_heavy_atom_ang": 1.3, "binding_energy_eV": {"r²SCAN": 690.13, "HSE06": 690.07, "PBEsol": 690.09}, "shifts": [{"from": "free SiF4's F bonded to Si", "eV": {"r²SCAN": -4.44, "HSE06": -4.48, "PBEsol": -4.43}, "initial-state_part_in_r²SCAN_eV": -3.19, "final-state_part_in_r²SCAN_eV": -1.25}], "in_r²SCAN": {"bader_charge_without_and_with_the_hole_e": [-0.84, 0.0], "species'_gain_of_bader_electrons_with_the_hole": 0.08, "correction_for_the_hole's_images_already_included_eV": 2.78}}, {"line": "F 1s", "atom": "F3", "which_is": "F in SiF4, bonded to Si", "atoms_like_it_with_itself": 3, "bond_lengths_ang": {"Si": [1.6]}, "height_over_the_clean_face's_outermost_heavy_atom_ang": -1.0, "binding_energy_eV": {"r²SCAN": 690.54, "HSE06": 690.45, "PBEsol": 690.43}, "shifts": [{"from": "free SiF4's F bonded to Si", "eV": {"r²SCAN": -4.03, "HSE06": -4.1, "PBEsol": -4.1}, "initial-state_part_in_r²SCAN_eV": -2.1, "final-state_part_in_r²SCAN_eV": -1.93}], "in_r²SCAN": {"bader_charge_without_and_with_the_hole_e": [-0.86, -0.04], "species'_gain_of_bader_electrons_with_the_hole": 0.11, "range_of_the_like_atoms'_initial-state_shifts_from_this_one_eV": [-0.03, 0.02], "correction_for_the_hole's_images_already_included_eV": 2.42}}, {"line": "N 1s", "atom": "N4", "which_is": "surface N bonded to 2 H and Si, and to Si of the species", "atoms_like_it_with_itself": 1, "bond_lengths_ang": {"H": [1.02, 1.02], "Si": [1.83], "species Si": [2.02]}, "height_over_the_clean_face's_outermost_heavy_atom_ang": -0.9, "binding_energy_eV": {"r²SCAN": 403.7, "HSE06": 403.76, "PBEsol": 403.64}, "shifts": [{"from": "the substrate's own line", "eV": {"r²SCAN": 2.68, "HSE06": 2.69, "PBEsol": 2.47}, "initial-state_part_in_r²SCAN_eV": 1.89, "final-state_part_in_r²SCAN_eV": 0.79}], "in_r²SCAN": {"bader_charge_without_and_with_the_hole_e": [-1.66, -1.48], "correction_for_the_hole's_images_already_included_eV": 2.38}}], "agreement_of_the_functionals": {"shifts_whose_sign_they_agree_on": 5, "shifts_whose_sign_they_disagree_on": 0, "their_mean_span": "0.13 eV, or 4% of the shifts' mean size"}, "clean_face's_top_atoms'_binding_energies_in_r²SCAN_eV": ["N bonded to 2 H and Si, 1.0 Å deep: 402.50", "Si bonded to 4 N, 2.6 Å deep: 105.38", "N bonded to H and 2 Si, 2.2 Å deep: 401.38", "N bonded to 3 Si, 3.2 Å deep: 400.43", "N bonded to 3 Si, 3.0 Å deep: 401.13"], "structure": {"about": "In Å, with z along the outward normal. The atoms with lines are numbered, and the rest of the species and the slab's nearest atoms follow.", "cell_ang": [[10.728, 0.0, 0.0], [0.593, 10.854, 0.0], [0.0, 0.0, 21.0]], "atoms": ["Si1 0.00 0.00 0.00", "F2 1.29 0.26 0.95", "F3 0.84 0.24 -1.34", "N4 -1.62 -0.29 -1.16", "F -0.21 -1.51 0.49", "F -0.87 1.19 0.65", "H -2.04 0.64 -1.28", "H -2.26 -0.81 -0.55", "Si -1.67 -1.08 -2.81", "H -1.57 -3.22 0.29", "H 1.93 -1.29 -2.68", "H -2.17 2.87 -0.46", "H 3.18 1.56 -0.90", "N -0.89 -2.61 -2.56", "N -0.84 0.03 -3.86", "N 1.87 0.97 -3.91", "N -3.34 -1.20 -3.27", "H 2.17 -2.55 -0.74", "N 1.52 -1.54 -3.57", "N -2.35 -3.39 -0.33", "Si 0.79 -0.23 -4.32", "H -4.04 -2.11 -0.66", "N -0.11 2.68 -3.00", "N -2.76 1.73 -3.36", "Si 1.56 2.62 -3.52", "N -2.28 3.49 -1.25", "Si -3.84 0.43 -3.68", "N 3.02 -2.49 -1.28", "H 3.66 -1.78 -0.95", "Si -1.18 1.76 -4.04"]}, "run_times": ["the ground state of a slab in VASP, in PBEsol and then r²SCAN and then HSE06, with its answer to a field (110 atoms): 625 s on 16 vCPUs (AMD EPYC).", "a core hole of a slab in VASP, in PBEsol and then r²SCAN and then HSE06, 4 runs (110 atoms): 279 to 412 s each on 16 vCPUs (AMD EPYC, Intel Xeon)."]}